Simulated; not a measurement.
{"formula": "CoAlO3", "space_group": "R-3", "property": "band gap", "method": {"name": "HSE06, without phonons or spin–orbit coupling, but for the values that name the coupling", "program": "dft", "known_error": "In our tests on eight compounds of Cr, Fe, Co or Ni without moments, HSE06's gap was always wider than the measured one, by 0.5 to 2.3 eV, about as much as it lay above plain r²SCAN's."}, "notes": ["If this gap lies between the filled and the empty d levels of Co, HSE06 may overstate it, since in pyrite it sets such levels over 1 eV farther apart than GW does (Zhang and Jiang, 2021, Front. Chem. 9, 747972).", "HSE06's band edges were sought on its k-mesh, at points where the ground state's bands lie at or near their edges, and where its own levels pointed to a narrower gap. So a place that symmetry doesn't fix is usually taken from those bands, and is only rough.", "Coordinates of k are in the reciprocal axes of the conventional cell."], "values": {"band_gap_eV": 4.47, "gap_type": "direct", "valence_top_at": "near k = (0.42, −0.23, 1.05)", "conduction_bottom_at": "near k = (0.42, −0.23, 1.05)", "least_direct_gap_eV": 4.47, "band_gap_with_spin_orbit_eV": 4.47}, "structure": {"cell": {"a": 4.777, "c": 12.961}, "sites": [["Co", "6c", 0, 0, 0.1556], ["Al", "6c", 0, 0, 0.3537], ["O", "18f", 0.0008, 0.3048, 0.251]], "relaxed_in": "r²SCAN+U (U = 2.3 eV on Co)", "starting_structure": "a calculated one from the Materials Project"}, "ground_state": {"method": "r²SCAN+U", "program": "dft", "energy_above_hull_meV_per_atom": 48, "band_gap_eV": 3.12, "magnetic_order": "none"}, "notes_on_the_results": {"notes": ["Spin–orbit coupling doesn't change the gap in r²SCAN on this structure, and so is taken not to change HSE06's."]}, "run_times": {"this_property": ["HSE06 single point with band energies (10 atoms, 4×4×4 k-mesh, bands at 5 k-points): 13 s on 16 vCPUs (AMD EPYC).", "r²SCAN single point, 2 runs (10 atoms): 5 s (100 k-points) and 9 s (448 k-points) on 4 vCPUs (AMD EPYC).", "r²SCAN single point with band energies, 2 runs (10 atoms, 100 k-points): 6 s (bands at 31 k-points) and 11 s (bands at 147 k-points) on 4 vCPUs (AMD EPYC).", "r²SCAN+SOC single point with band energies (10 atoms, 100 k-points, with a search for the band edges over many further k-points): 6 s on 16 vCPUs (AMD EPYC).", "Together these used 7.1 vCPU-minutes.", "Of these, the runs added for a hybrid functional (methods run: HSE06) used 3.5 vCPU-minutes.", "Of these, the runs added for a study of the band edges with spin–orbit coupling (methods run: r²SCAN, r²SCAN+SOC) used 3.7 vCPU-minutes.", "A calculation may also rest on runs that weren't added for it."]}}